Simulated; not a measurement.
{"formula": "N2SeS2O2", "space_group": "C2/c", "property": "effective masses", "method": {"name": "r²SCAN+rVV10 without spin–orbit coupling or phonons, as the bare bands' conductivity masses, averaged over each edge's carriers at 300 K", "program": "The DFT code and BoltzTraP2 26.3.1", "known_error": "We have no test on crystals of molecules or on bands as narrow as its electrons', whose masses depend strongly on the functional, and whose real carriers often hop as small polarons."}, "notes": ["A carrier's mass is the harmonic mean over directions.", "The distance to the next band is the least at one k-point, among the states within 0.1 eV of the edge.", "Coordinates of k are in the reciprocal axes of the conventional cell."], "caution": "The crystal's structure or ground state is in some doubt; see the notes after the results.", "values": {"electron_mass_mₑ": 3.7, "electron_masses_by_direction_mₑ": {"at 5° from a": 1.8, "along b": 5.2, "at 5° from the normal to the ab plane": 14}, "electron_density_of_states_mass_mₑ": 8.5, "effective_density_of_conduction_states_at_300_K_per_cm3": 6.2e+20, "conduction_bottom_at": "near k = (1, 0.33, 0)", "distance_to_the_next_conduction_band_eV": 0.0, "hole_mass_mₑ": 1.4, "hole_masses_by_direction_mₑ": {"at 8° from [10−1]": 0.83, "at 30° from the normal to the ab plane": 1.6, "along b": 3.3}, "hole_density_of_states_mass_mₑ": 1.6, "effective_density_of_valence_states_at_300_K_per_cm3": 4.9e+19, "valence_top_at": "zone-boundary point k = (1, 0, 0)", "distance_to_the_next_valence_band_eV": 0.92}, "structure": {"cell": {"a": 16.159, "b": 4.429, "c": 6.869, "beta": 98.18}, "sites": [["N", "8f", 0.074, 0.0932, 0.1921], ["Se", "4e", 0, 0.3764, 0.25], ["S", "8f", 0.1579, 0.1686, 0.1234], ["O", "8f", 0.1778, 0.4893, 0.0999]], "relaxed_in": "r²SCAN+rVV10", "starting_structure": "a calculated one from the Materials Project"}, "ground_state": {"method": "r²SCAN+rVV10", "program": "dft", "energy_above_hull_meV_per_atom": 361, "magnetic_order": "none"}, "notes_on_the_results": {"notes": ["The remaining notes are on the crystal's structure and ground state.", "In our tests on crystals of molecules, so narrow a gap in r²SCAN+rVV10 was typically 25 to 40% narrower than HSE06's, which may itself be too narrow."]}, "run_times": {"this_property": ["r²SCAN+rVV10 single point with band energies, 5 runs (14 atoms, 48 k-points): from 8 s (bands at 69 k-points) to 22 s (bands at 320 k-points) on 16 vCPUs (Intel Xeon), summing to 77 s.", "r²SCAN+rVV10 single point with band energies (14 atoms, 48 k-points, bands at 1 k-point): 11 s on 4 vCPUs (Intel Xeon).", "BoltzTraP2, band interpolation and Boltzmann transport (14 atoms, 4 bands, 589 irreducible k-points): 5 s on 4 vCPUs (Intel Xeon).", "Together these used 22 vCPU-minutes."]}}